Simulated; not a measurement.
{"formula": "CsRbMgF4", "space_group": "I4mm", "property": "spin–orbit splittings at the band edges", "method": {"name": "r²SCAN with spin–orbit coupling", "program": "dft", "known_error": "In our tests on 11 semiconductors with no atom heavier than tellurium, r²SCAN's split-off energies were typically 5% under the measured ones (in Carrier and Wei, arXiv:cond-mat/0403409), while its gaps are usually too narrow, and its spin splittings have had only one test against measurement (Sakano et al., arXiv:1205.3005)."}, "notes": ["The bands, and so the gap, were made self-consistent with spin–orbit coupling, with no atom moved.", "Coordinates of k are in the reciprocal axes of the conventional cell.", "The remaining notes are on the crystal's structure and ground state.", "The gap of a halide in r²SCAN is typically 25 to 35% too narrow, by our tests."], "structure": {"cell": {"a": 4.117, "c": 14.399}, "sites": [["Cs", "2a", 0, 0, 0], ["Rb", "2a", 0, 0, 0.2964], ["Mg", "2a", 0, 0, 0.656], ["F", "2a", 0, 0, 0.5184], ["F", "2a", 0, 0, 0.7933], ["F", "4b", 0, 0.5, 0.1576]], "relaxed_in": "r²SCAN", "starting_structure": "a calculated one from the Alexandria database"}, "values": {"r²SCAN_gap_without_the_coupling_eV": 7.06, "r²SCAN_gap_with_the_coupling_eV": 7.01, "valence_top_at": "zone-boundary point k = (0.5, 0.5, 0)", "conduction_bottom_at": "Γ", "valence_spin_splitting_meV": 0, "valence_spin_splitting_coefficient_α_eV_Å": "under 0.05", "conduction_spin_splitting_meV": 0, "conduction_spin_splitting_coefficient_α_eV_Å": "under 0.05"}, "ground_state": {"method": "r²SCAN", "program": "dft", "energy_above_hull_meV_per_atom": 9, "magnetic_order": "none"}, "notes_on_the_results": {"notes": ["Without the coupling, neither edge is a threefold level that lies clear of the other bands, so no split-off energy is given.", "Spins at the valence edge: the band's two branches lie within 1 meV of each other. Near the zone-boundary point k = (0.5, 0.5, 0) they have no splitting that is linear in k, or one with a coefficient under 0.05 eV Å. The fit gives about 0.009, which is too small to be resolved here.", "Spins at the conduction edge: the band's two branches lie within 1 meV of each other. Near Γ they have no splitting that is linear in k, or one with a coefficient under 0.05 eV Å. The fit gives about 0.044, which is too small to be resolved here."]}, "run_times": {"this_property": ["r²SCAN+SOC single point with band energies (7 atoms, 72 k-points, with a search for the band edges over many further k-points): 5 s on 16 vCPUs (AMD EPYC)."]}}